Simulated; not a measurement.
{"series": "Al on the Si site of amorphous SiO₂ in a stack of SiO₂ on the polar faces of Al₀.₂₅Ga₀.₇₅N, by its depth at interface 1, the metal face, (0001), of Al₀.₂₅Ga₀.₇₅N under SiO₂", "what_changes": "its depth, and with it the local bonds and strain, and the potential of any built-in field, which in a glass is an accident of this small cell", "about": "These values are gathered from the members' own records, and the series may have further members that aren't given here. A pair of members is compared in the methods that have both. The methods disagree on it if two put it in opposite orders, each by more than any stated margin, and it's otherwise too close to tell if one is within that margin. Signs are counted likewise. A percentage is null where the mean size is within the margin. Agreement between methods doesn't show that they're right.", "quantities": [{"quantity": "the level +1/0, in eV over the valence edge of Al₀.₂₅Ga₀.₇₅N", "methods_and_checks": ["Plane-wave PAW DFT, with waves that fade out about a cutoff of 510 eV and end at 561, the one k-point (¼, ¼, ¼) and 0.01 eV of Gaussian smearing. The meta-GGA r²SCAN and the screened hybrid HSE06 each relaxed all the atoms, at a fixed lattice. Each cell is a periodic stack of 200 to 350 atoms or so, and a charge's images are corrected for in a model of layered dielectrics. Each charge has the lowest form that a search found near that site with the charge kept at the defect. Where a level lies outside the stack's gap, one of its charges is only metastable, and may lie several eV over a form that gives its carrier to the bands. A layer's band edges are calculated apart, in the same functional on a k-mesh, and lined up by the potential at its inner atoms. They are the bulk material's, and lack a thin layer's confinement, though a monolayer's are those of the lone sheet. A crystal's have r²SCAN's shift from spin–orbit coupling, which nothing else has, and a glass's lie in the tails of its bands. Against 10 measured levels of dangling bonds at Si and SiC under SiO₂, HSE06 was 0.58 eV off on average (28% of the gap). That failed our check, as it did no better between like cases than predicting no change. On Si its +1/0 levels were on average 0.31 eV too low (28%), and its 0/−1 levels 0.13 eV too high (12%). On SiC those of a C adatom over a second-layer C, which may not be the measured centre, were 2.01 eV too high (62%). On the hollow site, which was tried afterwards, its +1/0 level was 0.43 eV too low (13%), and its 0/−1 level 0.92 eV too high (28%). Against 46 measured levels of main-group defects in bulk crystals, placed in the middle of such stacks' channels, HSE06 gave a value for 43, and was 0.13 eV off on average (7% of the gap). That missed our marks, but beat predicting no change between like cases. Against 24 measured levels of transition metals placed likewise, HSE06 was 0.18 eV off on average (13% of the gap). That passed our check. Against 9 measured levels in insulators, which are less surely assigned, HSE06 gave a value for 7, and was 0.54 eV off on average (8% of the insulator's calculated gap), mostly too low. That missed our marks, but beat predicting no change between like cases. Against 36 measured valence offsets at insulators, HSE06 was 0.73 eV off on average (36% of their size), mostly too low. That missed our marks, but beat predicting no change between like cases. HSE06's isotropic hyperfine couplings were a median of 22% from 9 measured ones. That missed our marks, but beat predicting no change between like cases."], "members": [{"member": "1.7 Å into the amorphous SiO₂ from interface 1, the metal face, (0001), of Al₀.₂₅Ga₀.₇₅N under SiO₂ (at Si185, which was bonded to four O)", "note": "In HSE06's charge +1 the stack's own anions have bonded to each other (N129–O238), which takes two holes. A level that makes such a bond may be the stack's own, and the search reaches it beside only some defects.", "HSE06": 0.64, "HISS": 1.06, "TASK": -0.26, "r²SCAN": -0.14}, {"member": "2.4 Å into the amorphous SiO₂ from interface 1, the metal face, (0001), of Al₀.₂₅Ga₀.₇₅N under SiO₂ (at Si178, which was bonded to four O)", "note": "In charge +1 and 0 the atoms ended in different forms in HSE06 and r²SCAN, so part of their difference is one of structure. In HSE06's charge +1 the stack's own anions have bonded to each other (N126–O154), which takes two holes. A level that makes such a bond may be the stack's own, and the search reaches it beside only some defects.", "HSE06": 0.09, "HISS": 0.65, "TASK": -0.93, "r²SCAN": -0.68}, {"member": "5.9 Å into the amorphous SiO₂ from interface 1, the metal face, (0001), of Al₀.₂₅Ga₀.₇₅N under SiO₂ (at Si195, which was bonded to four O)", "note": "In HSE06's charge +1 the stack's own anions have bonded to each other (O214–O242), which takes two holes. A level that makes such a bond may be the stack's own, and the search reaches it beside only some defects.", "HSE06": 0.11, "HISS": 0.58, "TASK": -1.08}], "agreement": {"margin": 0.05, "HISS against HSE06": {"on_each_member's_sign": {"agree": 3, "disagree": 0}, "on_each_pair's_order": {"agree": 2, "disagree": 0, "too_close_to_tell": 1}, "mean_difference": 0.483, "mean_absolute_difference_as_percent_of_the_mean_size": 172.6, "mean_absolute_difference_in_changes_between_members_as_percent_of_their_mean_size": 25.5}, "TASK against HSE06": {"on_each_member's_sign": {"agree": 0, "disagree": 3}, "on_each_pair's_order": {"agree": 2, "disagree": 0, "too_close_to_tell": 1}, "mean_difference": -1.04, "mean_absolute_difference_as_percent_of_the_mean_size": 370.2, "mean_absolute_difference_in_changes_between_members_as_percent_of_their_mean_size": 52.7}, "r²SCAN against HSE06": {"on_each_member's_sign": {"agree": 0, "disagree": 2}, "on_each_pair's_order": {"agree": 1, "disagree": 0}, "mean_difference": -0.775, "mean_absolute_difference_as_percent_of_the_mean_size": 212.3, "mean_absolute_difference_in_changes_between_members_as_percent_of_their_mean_size": 1.8}}}, {"quantity": "the level 0/−1, in eV over the valence edge of Al₀.₂₅Ga₀.₇₅N", "methods_and_checks": ["Plane-wave PAW DFT, with waves that fade out about a cutoff of 510 eV and end at 561, the one k-point (¼, ¼, ¼) and 0.01 eV of Gaussian smearing. The meta-GGA r²SCAN and the screened hybrid HSE06 each relaxed all the atoms, at a fixed lattice. Each cell is a periodic stack of 200 to 350 atoms or so, and a charge's images are corrected for in a model of layered dielectrics. Each charge has the lowest form that a search found near that site with the charge kept at the defect. Where a level lies outside the stack's gap, one of its charges is only metastable, and may lie several eV over a form that gives its carrier to the bands. A layer's band edges are calculated apart, in the same functional on a k-mesh, and lined up by the potential at its inner atoms. They are the bulk material's, and lack a thin layer's confinement, though a monolayer's are those of the lone sheet. A crystal's have r²SCAN's shift from spin–orbit coupling, which nothing else has, and a glass's lie in the tails of its bands. Against 10 measured levels of dangling bonds at Si and SiC under SiO₂, HSE06 was 0.58 eV off on average (28% of the gap). That failed our check, as it did no better between like cases than predicting no change. On Si its +1/0 levels were on average 0.31 eV too low (28%), and its 0/−1 levels 0.13 eV too high (12%). On SiC those of a C adatom over a second-layer C, which may not be the measured centre, were 2.01 eV too high (62%). On the hollow site, which was tried afterwards, its +1/0 level was 0.43 eV too low (13%), and its 0/−1 level 0.92 eV too high (28%). Against 46 measured levels of main-group defects in bulk crystals, placed in the middle of such stacks' channels, HSE06 gave a value for 43, and was 0.13 eV off on average (7% of the gap). That missed our marks, but beat predicting no change between like cases. Against 24 measured levels of transition metals placed likewise, HSE06 was 0.18 eV off on average (13% of the gap). That passed our check. Against 9 measured levels in insulators, which are less surely assigned, HSE06 gave a value for 7, and was 0.54 eV off on average (8% of the insulator's calculated gap), mostly too low. That missed our marks, but beat predicting no change between like cases. Against 36 measured valence offsets at insulators, HSE06 was 0.73 eV off on average (36% of their size), mostly too low. That missed our marks, but beat predicting no change between like cases. HSE06's isotropic hyperfine couplings were a median of 22% from 9 measured ones. That missed our marks, but beat predicting no change between like cases."], "members": [{"member": "1.7 Å into the amorphous SiO₂ from interface 1, the metal face, (0001), of Al₀.₂₅Ga₀.₇₅N under SiO₂ (at Si185, which was bonded to four O)", "note": "In HSE06's charge +1 the stack's own anions have bonded to each other (N129–O238), which takes two holes. A level that makes such a bond may be the stack's own, and the search reaches it beside only some defects.", "HSE06": 0.94, "HISS": 1.27, "TASK": 0.32, "r²SCAN": 0.48}, {"member": "2.4 Å into the amorphous SiO₂ from interface 1, the metal face, (0001), of Al₀.₂₅Ga₀.₇₅N under SiO₂ (at Si178, which was bonded to four O)", "note": "In charge +1 and 0 the atoms ended in different forms in HSE06 and r²SCAN, so part of their difference is one of structure. In HSE06's charge +1 the stack's own anions have bonded to each other (N126–O154), which takes two holes. A level that makes such a bond may be the stack's own, and the search reaches it beside only some defects.", "HSE06": 0.27, "HISS": 0.52, "TASK": -0.31, "r²SCAN": -0.35}, {"member": "5.9 Å into the amorphous SiO₂ from interface 1, the metal face, (0001), of Al₀.₂₅Ga₀.₇₅N under SiO₂ (at Si195, which was bonded to four O)", "note": "In HSE06's charge +1 the stack's own anions have bonded to each other (O214–O242), which takes two holes. A level that makes such a bond may be the stack's own, and the search reaches it beside only some defects.", "HSE06": 0.64, "HISS": 0.96, "TASK": -0.07, "r²SCAN": 0.27}], "agreement": {"margin": 0.05, "HISS against HSE06": {"on_each_member's_sign": {"agree": 3, "disagree": 0}, "on_each_pair's_order": {"agree": 3, "disagree": 0}, "mean_difference": 0.3, "mean_absolute_difference_as_percent_of_the_mean_size": 48.6, "mean_absolute_difference_in_changes_between_members_as_percent_of_their_mean_size": 11.9}, "TASK against HSE06": {"on_each_member's_sign": {"agree": 1, "disagree": 2}, "on_each_pair's_order": {"agree": 3, "disagree": 0}, "mean_difference": -0.637, "mean_absolute_difference_as_percent_of_the_mean_size": 103.2, "mean_absolute_difference_in_changes_between_members_as_percent_of_their_mean_size": 19.4}, "r²SCAN against HSE06": {"on_each_member's_sign": {"agree": 2, "disagree": 1}, "on_each_pair's_order": {"agree": 3, "disagree": 0}, "mean_difference": -0.483, "mean_absolute_difference_as_percent_of_the_mean_size": 78.4, "mean_absolute_difference_in_changes_between_members_as_percent_of_their_mean_size": 37.3}}}, {"quantity": "the formation energy of charge +1, in eV, with atoms exchanged with their elements and the Fermi level at the valence edge of Al₀.₂₅Ga₀.₇₅N", "methods_and_checks": ["Plane-wave PAW DFT, with waves that fade out about a cutoff of 510 eV and end at 561, the one k-point (¼, ¼, ¼) and 0.01 eV of Gaussian smearing. The meta-GGA r²SCAN and the screened hybrid HSE06 each relaxed all the atoms, at a fixed lattice. Each cell is a periodic stack of 200 to 350 atoms or so, and a charge's images are corrected for in a model of layered dielectrics. Each charge has the lowest form that a search found near that site with the charge kept at the defect. Where a level lies outside the stack's gap, one of its charges is only metastable, and may lie several eV over a form that gives its carrier to the bands. A layer's band edges are calculated apart, in the same functional on a k-mesh, and lined up by the potential at its inner atoms. They are the bulk material's, and lack a thin layer's confinement, though a monolayer's are those of the lone sheet. A crystal's have r²SCAN's shift from spin–orbit coupling, which nothing else has, and a glass's lie in the tails of its bands. Against 10 measured levels of dangling bonds at Si and SiC under SiO₂, HSE06 was 0.58 eV off on average (28% of the gap). That failed our check, as it did no better between like cases than predicting no change. On Si its +1/0 levels were on average 0.31 eV too low (28%), and its 0/−1 levels 0.13 eV too high (12%). On SiC those of a C adatom over a second-layer C, which may not be the measured centre, were 2.01 eV too high (62%). On the hollow site, which was tried afterwards, its +1/0 level was 0.43 eV too low (13%), and its 0/−1 level 0.92 eV too high (28%). Against 46 measured levels of main-group defects in bulk crystals, placed in the middle of such stacks' channels, HSE06 gave a value for 43, and was 0.13 eV off on average (7% of the gap). That missed our marks, but beat predicting no change between like cases. Against 24 measured levels of transition metals placed likewise, HSE06 was 0.18 eV off on average (13% of the gap). That passed our check. Against 9 measured levels in insulators, which are less surely assigned, HSE06 gave a value for 7, and was 0.54 eV off on average (8% of the insulator's calculated gap), mostly too low. That missed our marks, but beat predicting no change between like cases. Against 36 measured valence offsets at insulators, HSE06 was 0.73 eV off on average (36% of their size), mostly too low. That missed our marks, but beat predicting no change between like cases. HSE06's isotropic hyperfine couplings were a median of 22% from 9 measured ones. That missed our marks, but beat predicting no change between like cases."], "members": [{"member": "1.7 Å into the amorphous SiO₂ from interface 1, the metal face, (0001), of Al₀.₂₅Ga₀.₇₅N under SiO₂ (at Si185, which was bonded to four O)", "note": "In HSE06's charge +1 the stack's own anions have bonded to each other (N129–O238), which takes two holes. A level that makes such a bond may be the stack's own, and the search reaches it beside only some defects.", "HSE06": 1.7, "HISS": 1.41, "r²SCAN": 2.22}, {"member": "2.4 Å into the amorphous SiO₂ from interface 1, the metal face, (0001), of Al₀.₂₅Ga₀.₇₅N under SiO₂ (at Si178, which was bonded to four O)", "note": "In charge +1 and 0 the atoms ended in different forms in HSE06 and r²SCAN, so part of their difference is one of structure. In HSE06's charge +1 the stack's own anions have bonded to each other (N126–O154), which takes two holes. A level that makes such a bond may be the stack's own, and the search reaches it beside only some defects.", "HSE06": 2.31, "HISS": 1.95, "r²SCAN": 2.98}, {"member": "5.9 Å into the amorphous SiO₂ from interface 1, the metal face, (0001), of Al₀.₂₅Ga₀.₇₅N under SiO₂ (at Si195, which was bonded to four O)", "note": "In HSE06's charge +1 the stack's own anions have bonded to each other (O214–O242), which takes two holes. A level that makes such a bond may be the stack's own, and the search reaches it beside only some defects.", "HSE06": 2.63, "HISS": 2.35}], "agreement": {"margin": 0.05, "all methods": {"on_each_member's_sign": {"agree": 3, "disagree": 0}, "on_each_pair's_order": {"agree": 3, "disagree": 0}}, "HISS against HSE06": {"on_each_member's_sign": {"agree": 3, "disagree": 0}, "on_each_pair's_order": {"agree": 3, "disagree": 0}, "mean_difference": -0.31, "mean_absolute_difference_as_percent_of_the_mean_size": 14.0, "mean_absolute_difference_in_changes_between_members_as_percent_of_their_mean_size": 8.6}, "r²SCAN against HSE06": {"on_each_member's_sign": {"agree": 2, "disagree": 0}, "on_each_pair's_order": {"agree": 1, "disagree": 0}, "mean_difference": 0.595, "mean_absolute_difference_as_percent_of_the_mean_size": 29.7, "mean_absolute_difference_in_changes_between_members_as_percent_of_their_mean_size": 24.6}}}, {"quantity": "the formation energy of charge 0, in eV, with atoms exchanged with their elements", "methods_and_checks": ["Plane-wave PAW DFT, with waves that fade out about a cutoff of 510 eV and end at 561, the one k-point (¼, ¼, ¼) and 0.01 eV of Gaussian smearing. The meta-GGA r²SCAN and the screened hybrid HSE06 each relaxed all the atoms, at a fixed lattice. Each cell is a periodic stack of 200 to 350 atoms or so, and a charge's images are corrected for in a model of layered dielectrics. Each charge has the lowest form that a search found near that site with the charge kept at the defect. Where a level lies outside the stack's gap, one of its charges is only metastable, and may lie several eV over a form that gives its carrier to the bands. A layer's band edges are calculated apart, in the same functional on a k-mesh, and lined up by the potential at its inner atoms. They are the bulk material's, and lack a thin layer's confinement, though a monolayer's are those of the lone sheet. A crystal's have r²SCAN's shift from spin–orbit coupling, which nothing else has, and a glass's lie in the tails of its bands. Against 10 measured levels of dangling bonds at Si and SiC under SiO₂, HSE06 was 0.58 eV off on average (28% of the gap). That failed our check, as it did no better between like cases than predicting no change. On Si its +1/0 levels were on average 0.31 eV too low (28%), and its 0/−1 levels 0.13 eV too high (12%). On SiC those of a C adatom over a second-layer C, which may not be the measured centre, were 2.01 eV too high (62%). On the hollow site, which was tried afterwards, its +1/0 level was 0.43 eV too low (13%), and its 0/−1 level 0.92 eV too high (28%). Against 46 measured levels of main-group defects in bulk crystals, placed in the middle of such stacks' channels, HSE06 gave a value for 43, and was 0.13 eV off on average (7% of the gap). That missed our marks, but beat predicting no change between like cases. Against 24 measured levels of transition metals placed likewise, HSE06 was 0.18 eV off on average (13% of the gap). That passed our check. Against 9 measured levels in insulators, which are less surely assigned, HSE06 gave a value for 7, and was 0.54 eV off on average (8% of the insulator's calculated gap), mostly too low. That missed our marks, but beat predicting no change between like cases. Against 36 measured valence offsets at insulators, HSE06 was 0.73 eV off on average (36% of their size), mostly too low. That missed our marks, but beat predicting no change between like cases. HSE06's isotropic hyperfine couplings were a median of 22% from 9 measured ones. That missed our marks, but beat predicting no change between like cases."], "members": [{"member": "1.7 Å into the amorphous SiO₂ from interface 1, the metal face, (0001), of Al₀.₂₅Ga₀.₇₅N under SiO₂ (at Si185, which was bonded to four O)", "note": "In HSE06's charge +1 the stack's own anions have bonded to each other (N129–O238), which takes two holes. A level that makes such a bond may be the stack's own, and the search reaches it beside only some defects.", "HSE06": 2.34, "HISS": 2.48, "r²SCAN": 2.08}, {"member": "2.4 Å into the amorphous SiO₂ from interface 1, the metal face, (0001), of Al₀.₂₅Ga₀.₇₅N under SiO₂ (at Si178, which was bonded to four O)", "note": "In charge +1 and 0 the atoms ended in different forms in HSE06 and r²SCAN, so part of their difference is one of structure. In HSE06's charge +1 the stack's own anions have bonded to each other (N126–O154), which takes two holes. A level that makes such a bond may be the stack's own, and the search reaches it beside only some defects.", "HSE06": 2.4, "HISS": 2.6, "r²SCAN": 2.3}, {"member": "5.9 Å into the amorphous SiO₂ from interface 1, the metal face, (0001), of Al₀.₂₅Ga₀.₇₅N under SiO₂ (at Si195, which was bonded to four O)", "note": "In HSE06's charge +1 the stack's own anions have bonded to each other (O214–O242), which takes two holes. A level that makes such a bond may be the stack's own, and the search reaches it beside only some defects.", "HSE06": 2.74, "HISS": 2.93, "r²SCAN": 2.41}], "agreement": {"margin": 0.05, "all methods": {"on_each_member's_sign": {"agree": 3, "disagree": 0}, "on_each_pair's_order": {"agree": 3, "disagree": 0}}, "HISS against HSE06": {"on_each_member's_sign": {"agree": 3, "disagree": 0}, "on_each_pair's_order": {"agree": 3, "disagree": 0}, "mean_difference": 0.177, "mean_absolute_difference_as_percent_of_the_mean_size": 7.1, "mean_absolute_difference_in_changes_between_members_as_percent_of_their_mean_size": 15.0}, "r²SCAN against HSE06": {"on_each_member's_sign": {"agree": 3, "disagree": 0}, "on_each_pair's_order": {"agree": 3, "disagree": 0}, "mean_difference": -0.23, "mean_absolute_difference_as_percent_of_the_mean_size": 9.2, "mean_absolute_difference_in_changes_between_members_as_percent_of_their_mean_size": 57.5}}}, {"quantity": "the formation energy of charge −1, in eV, with atoms exchanged with their elements and the Fermi level at the valence edge of Al₀.₂₅Ga₀.₇₅N", "methods_and_checks": ["Plane-wave PAW DFT, with waves that fade out about a cutoff of 510 eV and end at 561, the one k-point (¼, ¼, ¼) and 0.01 eV of Gaussian smearing. The meta-GGA r²SCAN and the screened hybrid HSE06 each relaxed all the atoms, at a fixed lattice. Each cell is a periodic stack of 200 to 350 atoms or so, and a charge's images are corrected for in a model of layered dielectrics. Each charge has the lowest form that a search found near that site with the charge kept at the defect. Where a level lies outside the stack's gap, one of its charges is only metastable, and may lie several eV over a form that gives its carrier to the bands. A layer's band edges are calculated apart, in the same functional on a k-mesh, and lined up by the potential at its inner atoms. They are the bulk material's, and lack a thin layer's confinement, though a monolayer's are those of the lone sheet. A crystal's have r²SCAN's shift from spin–orbit coupling, which nothing else has, and a glass's lie in the tails of its bands. Against 10 measured levels of dangling bonds at Si and SiC under SiO₂, HSE06 was 0.58 eV off on average (28% of the gap). That failed our check, as it did no better between like cases than predicting no change. On Si its +1/0 levels were on average 0.31 eV too low (28%), and its 0/−1 levels 0.13 eV too high (12%). On SiC those of a C adatom over a second-layer C, which may not be the measured centre, were 2.01 eV too high (62%). On the hollow site, which was tried afterwards, its +1/0 level was 0.43 eV too low (13%), and its 0/−1 level 0.92 eV too high (28%). Against 46 measured levels of main-group defects in bulk crystals, placed in the middle of such stacks' channels, HSE06 gave a value for 43, and was 0.13 eV off on average (7% of the gap). That missed our marks, but beat predicting no change between like cases. Against 24 measured levels of transition metals placed likewise, HSE06 was 0.18 eV off on average (13% of the gap). That passed our check. Against 9 measured levels in insulators, which are less surely assigned, HSE06 gave a value for 7, and was 0.54 eV off on average (8% of the insulator's calculated gap), mostly too low. That missed our marks, but beat predicting no change between like cases. Against 36 measured valence offsets at insulators, HSE06 was 0.73 eV off on average (36% of their size), mostly too low. That missed our marks, but beat predicting no change between like cases. HSE06's isotropic hyperfine couplings were a median of 22% from 9 measured ones. That missed our marks, but beat predicting no change between like cases."], "members": [{"member": "1.7 Å into the amorphous SiO₂ from interface 1, the metal face, (0001), of Al₀.₂₅Ga₀.₇₅N under SiO₂ (at Si185, which was bonded to four O)", "note": "In HSE06's charge +1 the stack's own anions have bonded to each other (N129–O238), which takes two holes. A level that makes such a bond may be the stack's own, and the search reaches it beside only some defects.", "HSE06": 3.28, "HISS": 3.74, "r²SCAN": 2.57}, {"member": "2.4 Å into the amorphous SiO₂ from interface 1, the metal face, (0001), of Al₀.₂₅Ga₀.₇₅N under SiO₂ (at Si178, which was bonded to four O)", "note": "In charge +1 and 0 the atoms ended in different forms in HSE06 and r²SCAN, so part of their difference is one of structure. In HSE06's charge +1 the stack's own anions have bonded to each other (N126–O154), which takes two holes. A level that makes such a bond may be the stack's own, and the search reaches it beside only some defects.", "HSE06": 2.67, "HISS": 3.12, "r²SCAN": 1.95}, {"member": "3.7 Å into the amorphous SiO₂ from interface 1, the metal face, (0001), of Al₀.₂₅Ga₀.₇₅N under SiO₂ (at Si181, which was bonded to four O)", "HSE06": 3.14, "HISS": 3.61, "r²SCAN": 2.41}, {"member": "5.9 Å into the amorphous SiO₂ from interface 1, the metal face, (0001), of Al₀.₂₅Ga₀.₇₅N under SiO₂ (at Si195, which was bonded to four O)", "note": "In HSE06's charge +1 the stack's own anions have bonded to each other (O214–O242), which takes two holes. A level that makes such a bond may be the stack's own, and the search reaches it beside only some defects.", "HSE06": 3.38, "HISS": 3.89, "r²SCAN": 2.68}], "agreement": {"margin": 0.05, "all methods": {"on_each_member's_sign": {"agree": 4, "disagree": 0}, "on_each_pair's_order": {"agree": 6, "disagree": 0}}, "HISS against HSE06": {"on_each_member's_sign": {"agree": 4, "disagree": 0}, "on_each_pair's_order": {"agree": 6, "disagree": 0}, "mean_difference": 0.473, "mean_absolute_difference_as_percent_of_the_mean_size": 15.2, "mean_absolute_difference_in_changes_between_members_as_percent_of_their_mean_size": 8.4}, "r²SCAN against HSE06": {"on_each_member's_sign": {"agree": 4, "disagree": 0}, "on_each_pair's_order": {"agree": 6, "disagree": 0}, "mean_difference": -0.715, "mean_absolute_difference_as_percent_of_the_mean_size": 22.9, "mean_absolute_difference_in_changes_between_members_as_percent_of_their_mean_size": 4.4}}}]}